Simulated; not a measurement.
{"formula": "SrPd5Sn2", "space_group": "Immm", "property": "optical response and colour of a metal", "method": {"name": "r²SCAN", "program": "dft", "known_error": "In our tests on 21 metals, its reflectance near 633 nm missed the measured one by 4 percentage points in the median, but by 19 to 28 in copper, TiN and AuAl₂, and in an earlier test by 38 in VN."}, "notes": ["The spectrum is that of independent particles, without local fields or spin–orbit coupling. The free electrons' damping isn't calculated, but taken as 0.1 eV. The transitions between bands are smeared by 0.1 eV, and their lifetimes, which would smooth peaks and dips, are left out.", "A reflectance is a flat surface's at normal incidence, and the colour is that of its mirror reflection in daylight. They and ε are means over polarisations. The film is free-standing and has that mean ε, and the sunlight is AM1.5G. The sphere is far smaller than the wavelength, and a value for a range is a mean over photon energy.", "The lowest plasmon is taken as the first energy at which ε₁ rises through zero with an ε₂ under 2, or under 5 if that zero is sharp. The strongest peak of energy loss can lie far higher. Over 8 eV ε₁ often grazes zero, so the plasmon can be many eV wide, and another zero could have counted. Its energy hasn't been tested against measurement."], "values": {"unscreened_plasma_energy_of_free_electrons_eV": 4.02, "least_unscreened_plasma_energy_over_polarisations_eV": 3.17, "polarisation_of_plasmon_and_onset": "along b", "lowest_plasmon_eV": 11.15, "interband_onset_eV": null, "reflectance_percent": {"450 nm": 55, "550 nm": 60, "633 nm": 62, "650 nm": 61}, "permittivity_at_633_nm": {"ε1": -7.6, "ε2": 18}, "interband_ε2": {"0.5 eV": 81, "0.75 eV": 41, "1 eV": 31, "1.25 eV": 25, "1.5 eV": 23, "2 eV": 17, "3 eV": 7.5, "5 eV": 4.7}, "plasmonic_quality_−ε1/ε2_at_633_nm": 0.41, "colour_CIELAB": {"L*": 82, "a*": -1, "b*": 5, "C*": 5}, "sunlight_absorbed_by_an_opaque_piece_percent": 37, "daylight_through_a_10_nm_film_percent": 29, "width_of_hyperbolic_range_eV": 0.0, "absorption_of_a_small_sphere_in_water_um2_per_um3": {"400 to 700 nm": 24, "700 to 1350 nm": 5.6}, "mean_interband_ε2_from_800_to_2500_nm": 37}, "structure": {"cell": {"a": 4.072, "b": 7.296, "c": 10.777}, "sites": [["Sr", "2a", 0, 0, 0], ["Pd", "2d", 0.5, 0, 0.5], ["Pd", "8l", 0, 0.192, 0.3653], ["Sn", "4j", 0.5, 0, 0.2572]], "relaxed_in": "r²SCAN", "starting_structure": "a calculated one from the Alexandria database"}, "ground_state": {"method": "r²SCAN", "program": "dft", "energy_above_hull_meV_per_atom": 84, "magnetic_order": "none"}, "notes_on_the_results": {"notes": ["The free electrons' plasma energy is 4.02 eV (3.2 along a, 5.0 along b and 3.7 along c). The plasmon is given for light polarised along b, where the crystal conducts best. That polarisation's ε₁ first rises through zero at 5.24 eV, but with an ε₂ of 3.8 that is too damped to count as a plasmon. With such a loss a zero counts only if its width is under a fifth of its energy, and this one's width is 3.16 eV. The lowest zero that is sharp, or has little loss, is the plasmon at 11.15 eV.", "For light polarised along b, the ε₂ of the transitions between bands is already over 1 at 0.3 eV, the lowest energy that is looked at, so no onset is given. A clear window, in which it stays under 1 just above the plasmon, is looked for only where the plasmon lies under 5 eV.", "At 633 nm, depending on the polarisation, it reflects 59% along a, 65% along b and 61% along c, a contrast of 6 points.", "The absorption of a small sphere of it in water has no strong, clear peak between 0.5 and 5 eV, but rises to 81 μm² per μm³ by 5 eV. The sphere's plasmon needs ε₁ near −3.5 and a small ε₂.", "From 5.25 eV to 6.59 eV, ε₁ is negative for one polarisation and positive for another, and that is the widest of several such stretches. But to count as hyperbolic it has to be larger in size than ε₂ in both, and no such range is 0.05 eV wide. Within that stretch it comes nearest at 5.91 eV, where ε is −0.27 + 3.7i along a, 0.58 + 3.9i along b and −0.53 + 3.6i along c."]}, "run_times": {"this_property": ["r²SCAN single point with independent-particle optics (8 atoms, 384 k-points, 96-point k-mesh for the optics, 142 bands, k·p interpolation between the k-points): 81 s on 4 vCPUs (AMD EPYC)."]}}